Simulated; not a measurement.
{"material": "amorphous Al₁O₀.₃₃N₀.₇₈ on GaN", "family": "amorphous insulators on GaN and silicon carbide", "design": {"channel": "GaN", "host": "Al", "guest": null, "share": 0.4, "nitrogen": 0.7}, "what": "one cell of amorphous Al₁O₀.₃₃N₀.₇₈", "formula": "Al64N50O21", "method": "Quenched from the melt with the learned potential PET-MAD, which also gave the vibrations, and relaxed with its cell in r²SCAN (our DFT code). The gap with vibrations is from one snapshot, so its difference from the gap at rest is noisy. A gap is at Γ. It passes over one filled level for every 20 anions, and up to as many empty ones that are spread over fewer than ten atoms. Our DFT code is version 0.2.0, and VASP is version 6.6.1, in our patched build r10. PET-MAD gives forces in two ways, as the gradient of its energy and by a quicker direct prediction, which needn't agree with it. This cell was quenched with the gradient, and the glasses in the method's own check against measurements with the direct forces. The optical permittivity is from r²SCAN in VASP.", "check_against_measurements": {"summary": "Barriers for holes were compared with 18 photoemission values from three groups, mostly of simple oxides on GaN. A change of insulator within one group's values was 0.63 eV off, against 1.03 eV for predicting no change, but among the metal oxides alone it was hardly better than predicting no change. Barriers for electrons failed the same check (1.6 eV off, no better than no change), and oxynitrides, the interface's own dipole and the other properties are unchecked.", "properties": {"barrier for holes": {"bar": "missed, with an error in a change of 0.63 eV, where 0.5 was allowed and predicting no change gives 1.03", "least_change_taken_as_resolved": "0.65 eV"}}, "failed": {"barrier for electrons": "an error in a change of 1.63 eV, against a bar of 0.50 and 1.60 for predicting no change"}}, "known_limit": "Against 12 measured cases on GaN and SiC, ten of this method's conduction edges were within about 0.8 eV, as often high as low. MgO's was about 3 eV too low, and that of an oxide of Al and Ti 1.5 eV too high. So a change in the barrier for electrons between insulators was no better than predicting none.", "caveats": ["By our own rule, a cell is partly crystallised if its cations' strongest Bragg peak is over half a perfect crystal's. Glassy ones have 0.15 to 0.4 of it, and some lie between.", "The hybrid's gaps of these glasses can miss those of real films by about 2 eV either way. Silica's is 9.9 eV against a measured 8.9 (Afanas'ev and Stesmans, 2000), and MgO's barriers on GaN are 2.3 eV for holes and 0.1 for electrons, against a measured 1.2 and 2.8 (Supardan and colleagues, 2019)."], "quench_ps": 14.1, "partly_crystallised": false, "density_g_cm3": 3.08, "optical_permittivity_zz": 4.011, "gap_ev": {"r2scan": 2.979, "hse06": 3.77, "dielectric_dependent_pbe0": 4.497, "dielectric_dependent_pbe0_with_vibrations": 4.285}, "cations": {"Al": {"anions_around": 4.094, "median_bond_angstrom": 1.878}}, "largest_force_left_ev_angstrom": 0.031, "structure_from_learned_potential": {"lattice_angstrom": [[11.445, 0.0, 0.0], [0.0, 11.445, 0.0], [0.0, 0.0, 11.445]], "sites_fractional": [["N", 0.3882, 0.9283, 0.318], ["Al", 0.2169, 0.9908, 0.0644], ["O", 0.8712, 0.2098, 0.9494], ["N", 0.0824, 0.7478, 0.6075], ["Al", 0.3439, 0.0678, 0.6355], ["N", 0.0361, 0.3703, 0.9947], ["Al", 0.6102, 0.7048, 0.0952], ["Al", 0.728, 0.0719, 0.1917], ["Al", 0.2035, 0.2193, 0.5015], ["N", 0.6191, 0.6509, 0.8524], ["Al", 0.1436, 0.8947, 0.6381], ["N", 0.76, 0.6785, 0.4963], ["N", 0.5004, 0.8045, 0.0175], ["N", 0.9474, 0.5561, 0.5688], ["Al", 0.9226, 0.7441, 0.5406], ["N", 0.833, 0.4299, 0.121], ["Al", 0.1529, 0.7139, 0.4615], ["Al", 0.3111, 0.3117, 0.239], ["Al", 0.8659, 0.5718, 0.7275], ["N", 0.3312, 0.6737, 0.2127], ["Al", 0.0943, 0.7492, 0.0306], ["O", 0.4825, 0.4359, 0.705], ["Al", 0.9109, 0.288, 0.0834], ["O", 0.6165, 0.4, 0.2556], ["Al", 0.7529, 0.7104, 0.3358], ["N", 0.8222, 0.0012, 0.0729], ["Al", 0.6381, 0.7593, 0.5576], ["N", 0.7593, 0.3798, 0.4283], ["Al", 0.7699, 0.4325, 0.27], ["N", 0.1604, 0.8475, 0.3616], ["N", 0.5869, 0.9894, 0.1929], ["N", 0.1035, 0.3488, 0.5486], ["Al", 0.4184, 0.2306, 0.4228], ["Al", 0.7772, 0.9456, 0.4144], ["N", 0.1188, 0.1031, 0.4098], ["Al", 0.4156, 0.4759, 0.0425], ["Al", 0.5919, 0.3971, 0.4103], ["Al", 0.7785, 0.0736, 0.9328], ["Al", 0.2632, 0.8923, 0.8519], ["O", 0.266, 0.2693, 0.9301], ["Al", 0.3078, 0.7895, 0.3245], ["Al", 0.3721, 0.7848, 0.6117], ["N", 0.7266, 0.5027, 0.6734], ["Al", 0.7698, 0.374, 0.7623], ["Al", 0.5486, 0.8766, 0.3078], ["Al", 0.0169, 0.5304, 0.9621], ["N", 0.3208, 0.7097, 0.4714], ["O", 0.7028, 0.0901, 0.5508], ["O", 0.0826, 0.0411, 0.9707], ["N", 0.863, 0.5505, 0.8982], ["N", 0.4508, 0.2118, 0.2639], ["Al", 0.8349, 0.8473, 0.1274], ["O", 0.4964, 0.0385, 0.663], ["O", 0.3422, 0.107, 0.4756], ["N", 0.5377, 0.2868, 0.5066], ["Al", 0.8922, 0.5916, 0.1454], ["N", 0.3222, 0.0434, 0.8154], ["Al", 0.4767, 0.7146, 0.8782], ["Al", 0.0337, 0.0331, 0.8086], ["Al", 0.3229, 0.396, 0.6772], ["Al", 0.9882, 0.0156, 0.092], ["Al", 0.4171, 0.5898, 0.507], ["N", 0.9023, 0.1782, 0.5549], ["Al", 0.0076, 0.2585, 0.6417], ["O", 0.5302, 0.5623, 0.113], ["O", 0.7769, 0.0944, 0.3442], ["O", 0.0768, 0.0306, 0.6306], ["N", 0.0557, 0.602, 0.1125], ["Al", 0.5525, 0.2953, 0.6651], ["O", 0.9906, 0.7211, 0.3988], ["O", 0.707, 0.2528, 0.6922], ["N", 0.6044, 0.0732, 0.9293], ["Al", 0.7986, 0.1285, 0.668], ["Al", 0.1105, 0.1468, 0.2504], ["N", 0.8523, 0.0265, 0.7869], ["N", 0.2899, 0.9227, 0.5822], ["Al", 0.3517, 0.1985, 0.0419], ["N", 0.7722, 0.7082, 0.0633], ["Al", 0.066, 0.4642, 0.6572], ["O", 0.3628, 0.7839, 0.7787], ["Al", 0.9868, 0.2867, 0.8682], ["N", 0.2186, 0.2177, 0.1496], ["N", 0.2012, 0.4754, 0.7507], ["N", 0.4755, 0.3125, 0.0405], ["O", 0.3188, 0.4818, 0.5479], ["N", 0.1119, 0.8883, 0.7969], ["N", 0.377, 0.0435, 0.0709], ["O", 0.499, 0.527, 0.3907], ["N", 0.8313, 0.8524, 0.2913], ["Al", 0.7891, 0.5152, 0.5252], ["N", 0.6209, 0.8887, 0.4505], ["Al", 0.2037, 0.4365, 0.4529], ["N", 0.3648, 0.6052, 0.9468], ["Al", 0.4363, 0.053, 0.226], ["Al", 0.7596, 0.4608, 0.983], ["Al", 0.1939, 0.5656, 0.2077], ["N", 0.2959, 0.2313, 0.6544], ["N", 0.138, 0.5522, 0.3649], ["N", 0.0729, 0.1891, 0.7807], ["Al", 0.9805, 0.5667, 0.3959], ["N", 0.2806, 0.3142, 0.3913], ["N", 0.6848, 0.3634, 0.8957], ["O", 0.1206, 0.0074, 0.1861], ["O", 0.973, 0.1785, 0.1752], ["N", 0.599, 0.7252, 0.2611], ["Al", 0.567, 0.2795, 0.1732], ["Al", 0.2343, 0.1884, 0.8005], ["Al", 0.015, 0.8344, 0.2845], ["N", 0.936, 0.3788, 0.7402], ["Al", 0.2524, 0.9799, 0.4209], ["N", 0.2366, 0.8366, 0.0109], ["Al", 0.8234, 0.8899, 0.6974], ["Al", 0.5787, 0.255, 0.927], ["Al", 0.4839, 0.6102, 0.2575], ["N", 0.8723, 0.7425, 0.7576], ["N", 0.5099, 0.6742, 0.6125], ["N", 0.8844, 0.9133, 0.5373], ["Al", 0.7718, 0.2099, 0.4589], ["Al", 0.4849, 0.0754, 0.8144], ["Al", 0.991, 0.0495, 0.5076], ["N", 0.2808, 0.4424, 0.1367], ["Al", 0.7715, 0.6887, 0.895], ["N", 0.0958, 0.6546, 0.888], ["Al", 0.5829, 0.5627, 0.7201], ["Al", 0.2372, 0.5875, 0.8515], ["Al", 0.1805, 0.337, 0.0475], ["N", 0.8453, 0.5751, 0.2989], ["Al", 0.6047, 0.9806, 0.5782], ["Al", 0.3532, 0.7371, 0.0624], ["O", 0.4978, 0.2285, 0.7953], ["Al", 0.5272, 0.9684, 0.0398], ["Al", 0.0405, 0.7484, 0.7688], ["O", 0.7015, 0.2141, 0.1405], ["O", 0.6706, 0.8708, 0.6712], ["N", 0.9949, 0.8397, 0.1186]]}, "structure_after_r2scan": {"lattice_angstrom": [[11.089, 0.016, -0.11], [0.016, 11.53, 0.23], [-0.11, 0.23, 11.656]], "sites_fractional": [["N", 0.3856, 0.9304, 0.3169], ["Al", 0.2187, 0.9847, 0.0619], ["O", 0.8704, 0.2008, 0.9463], ["N", 0.0867, 0.7587, 0.6128], ["Al", 0.3409, 0.0634, 0.6392], ["N", 0.0314, 0.3724, 0.991], ["Al", 0.6119, 0.7076, 0.101], ["Al", 0.7354, 0.068, 0.1962], ["Al", 0.2037, 0.2124, 0.502], ["N", 0.617, 0.6416, 0.8511], ["Al", 0.1421, 0.9095, 0.6357], ["N", 0.7618, 0.6812, 0.4947], ["N", 0.5024, 0.8047, 0.0151], ["N", 0.9538, 0.5601, 0.5714], ["Al", 0.9247, 0.7404, 0.5454], ["N", 0.8256, 0.4332, 0.1211], ["Al", 0.1521, 0.7343, 0.4732], ["Al", 0.3115, 0.3116, 0.2404], ["Al", 0.8691, 0.5683, 0.7327], ["N", 0.3252, 0.6779, 0.2134], ["Al", 0.0916, 0.748, 0.0309], ["O", 0.484, 0.4292, 0.694], ["Al", 0.877, 0.2755, 0.0847], ["O", 0.6161, 0.3937, 0.26], ["Al", 0.7544, 0.7143, 0.337], ["N", 0.8197, 0.9981, 0.0737], ["Al", 0.637, 0.7576, 0.5573], ["N", 0.7648, 0.3914, 0.4307], ["Al", 0.7714, 0.4405, 0.2717], ["N", 0.1566, 0.8583, 0.366], ["N", 0.589, 0.9892, 0.1926], ["N", 0.1075, 0.3446, 0.553], ["Al", 0.4262, 0.2214, 0.4182], ["Al", 0.7772, 0.9495, 0.4202], ["N", 0.1166, 0.1107, 0.3964], ["Al", 0.4192, 0.4771, 0.0482], ["Al", 0.5942, 0.3998, 0.411], ["Al", 0.7766, 0.0687, 0.9322], ["Al", 0.2601, 0.8902, 0.8493], ["O", 0.2638, 0.2651, 0.9309], ["Al", 0.3016, 0.7921, 0.3221], ["Al", 0.3685, 0.7756, 0.614], ["N", 0.7272, 0.5032, 0.6735], ["Al", 0.7659, 0.3684, 0.7576], ["Al", 0.5489, 0.8784, 0.3092], ["Al", 0.0189, 0.5317, 0.9603], ["N", 0.3176, 0.7106, 0.4688], ["O", 0.7024, 0.0811, 0.5555], ["O", 0.0802, 0.035, 0.9745], ["N", 0.8637, 0.5552, 0.8977], ["N", 0.4557, 0.2058, 0.2625], ["Al", 0.8343, 0.8462, 0.1293], ["O", 0.502, 0.0479, 0.6695], ["O", 0.3443, 0.1044, 0.4812], ["N", 0.5558, 0.2733, 0.4995], ["Al", 0.8904, 0.5927, 0.1401], ["N", 0.3216, 0.0391, 0.8127], ["Al", 0.4768, 0.711, 0.8825], ["Al", 0.0263, 0.0355, 0.827], ["Al", 0.3192, 0.3978, 0.6721], ["Al", 0.9878, 0.0154, 0.0967], ["Al", 0.4154, 0.5889, 0.5055], ["N", 0.8979, 0.1814, 0.5582], ["Al", 0.0074, 0.257, 0.6452], ["O", 0.5311, 0.5667, 0.1224], ["O", 0.7709, 0.0976, 0.3498], ["O", 0.114, 0.0587, 0.6057], ["N", 0.0546, 0.6009, 0.104], ["Al", 0.5352, 0.2803, 0.6609], ["O", 0.9967, 0.7192, 0.4054], ["O", 0.7, 0.2465, 0.6951], ["N", 0.6047, 0.0724, 0.933], ["Al", 0.7957, 0.1262, 0.6706], ["Al", 0.1098, 0.1456, 0.2412], ["N", 0.8491, 0.0209, 0.7893], ["N", 0.2981, 0.9173, 0.5842], ["Al", 0.3522, 0.2006, 0.0459], ["N", 0.7737, 0.7112, 0.0594], ["Al", 0.0689, 0.4618, 0.6542], ["O", 0.3546, 0.7738, 0.7805], ["Al", 0.988, 0.2858, 0.8708], ["N", 0.2205, 0.2213, 0.1497], ["N", 0.206, 0.4828, 0.7477], ["N", 0.481, 0.314, 0.0429], ["O", 0.3148, 0.4801, 0.5405], ["N", 0.1032, 0.9001, 0.7891], ["N", 0.3768, 0.0447, 0.0692], ["O", 0.5012, 0.5298, 0.3928], ["N", 0.8316, 0.8594, 0.2944], ["Al", 0.7911, 0.5183, 0.5299], ["N", 0.6168, 0.8899, 0.4531], ["Al", 0.2015, 0.4281, 0.4464], ["N", 0.3652, 0.6045, 0.9521], ["Al", 0.4354, 0.0524, 0.2223], ["Al", 0.7564, 0.4661, 0.978], ["Al", 0.1902, 0.5606, 0.2035], ["N", 0.3098, 0.2332, 0.6549], ["N", 0.1294, 0.5309, 0.3482], ["N", 0.0719, 0.1851, 0.7834], ["Al", 0.9815, 0.5677, 0.3935], ["N", 0.2876, 0.3102, 0.3916], ["N", 0.6911, 0.3615, 0.8946], ["O", 0.1286, 0.0083, 0.1825], ["O", 0.9661, 0.1684, 0.167], ["N", 0.598, 0.7302, 0.2624], ["Al", 0.5748, 0.2778, 0.1748], ["Al", 0.2402, 0.1884, 0.8004], ["Al", 0.0109, 0.8361, 0.2896], ["N", 0.9368, 0.3782, 0.7401], ["Al", 0.2546, 0.9825, 0.4202], ["N", 0.2351, 0.8363, 0.006], ["Al", 0.8247, 0.8898, 0.6948], ["Al", 0.5784, 0.258, 0.9276], ["Al", 0.4807, 0.6145, 0.26], ["N", 0.8711, 0.7411, 0.7524], ["N", 0.507, 0.6701, 0.6125], ["N", 0.8936, 0.9172, 0.5406], ["Al", 0.7517, 0.2136, 0.4673], ["Al", 0.4857, 0.0766, 0.8181], ["Al", 0.9943, 0.063, 0.5021], ["N", 0.2828, 0.4425, 0.1371], ["Al", 0.7706, 0.6895, 0.8913], ["N", 0.0981, 0.6601, 0.886], ["Al", 0.5809, 0.5574, 0.7202], ["Al", 0.2412, 0.5942, 0.8458], ["Al", 0.1789, 0.3389, 0.0458], ["N", 0.8448, 0.5843, 0.2921], ["Al", 0.5964, 0.9766, 0.5796], ["Al", 0.3524, 0.7342, 0.0615], ["O", 0.4925, 0.2292, 0.8034], ["Al", 0.5284, 0.9675, 0.0418], ["Al", 0.0409, 0.7546, 0.7673], ["O", 0.7184, 0.2155, 0.1408], ["O", 0.6673, 0.8643, 0.669], ["N", 0.9986, 0.8365, 0.1265]]}, "run_times": ["r²SCAN and HSE06 on the channel's crystal in our DFT code (4 atoms): 11 s on 16 vCPUs (Intel Xeon).", "melt and quench of the insulator on the channel with PET-MAD, 10 runs (322 atoms): 879 to 2,201 s each on 16 vCPUs (AMD EPYC, Intel Xeon).", "r²SCAN relaxation of the stack in our DFT code, 10 runs (412 atoms): 277 to 486 s each on 16 vCPUs (AMD EPYC, Intel Xeon).", "melt, quench and vibrations of the glass with PET-MAD, on its energy's gradient, 6 runs (135 atoms): 4,483 to 4,625 s each on 4 vCPUs (AMD EPYC).", "r²SCAN relaxation of the glass in our DFT code, 6 runs (135 atoms): 66 to 176 s each on 16 vCPUs (AMD EPYC).", "levels of the glass in our DFT code, once with HSE06 and twice with dielectric-dependent PBE0, 6 runs (135 atoms): 134 to 224 s each on 16 vCPUs (AMD EPYC, Intel Xeon)."]}